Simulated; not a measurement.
{"formula": "GaZr4S8", "space_group": "R-3m", "property": "Bader charges", "method": {"name": "r²SCAN+rVV10, with Bader's analysis of the density", "program": "our DFT code", "known_error": "In our tests on over 100 crystals, our DFT code's and VASP's mean charges of an element differed by 0.01 e in the median, and by about 0.3 e at most, in perchlorates, where our DFT code's match a calculation with all the electrons."}, "notes": ["A Bader charge is not an oxidation state: in a salt it's usually smaller, and in an alloy it also counts how the atoms share the space.", "Our own script averages the atoms' charges, and gives any maximum of the density on a bond between two like atoms of a non-metal or metalloid to those atoms.", "Electrons between the atoms, as in an electride, count as an atom's unless the density has a maximum there."], "values": {"mean_charges_e": {"Ga": 0.86, "Zr": 2.09, "S": -1.15}, "mean_basin_volumes_Å3": {"Ga": 16.6, "Zr": 12.6, "S": 28.7}}, "structure": {"cell": {"a": 7.251, "c": 19.634}, "sites": [["Ga", "3a", 0, 0, 0], ["Zr", "3b", 0, 0, 0.5], ["Zr", "9d", 0.5, 0, 0.5], ["S", "6c", 0, 0, 0.2417], ["S", "18h", 0.1656, 0.8344, 0.0895]], "relaxed_in": "r²SCAN+rVV10", "starting_structure": "a calculated one from the Alexandria database"}, "ground_state": {"method": "r²SCAN+rVV10", "program": "our DFT code", "energy_above_hull_meV_per_atom": 57, "magnetic_order": "none"}, "notes_on_the_results": {"notes": ["The remaining notes are on the crystal's structure and ground state.", "Another structure of this formula, one built by analogy with a form of GaTi₄S₈, in space group F-43m, lies 15 meV per atom below the crystal."]}, "run_times": {"this_property": ["Our DFT code, r²SCAN+rVV10 single point with Bader charges (13 atoms, 7×7×7 k-mesh): 12 s on 16 vCPUs (AMD EPYC)."]}}